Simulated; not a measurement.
{"formula": "Cu2InS3", "space_group": "Fdd2", "property": "orbital make-up of the electronic states", "method": {"name": "r²SCAN, with Löwdin's projections of the states", "program": "our DFT code", "known_error": "In our tests on 61 crystals, our DFT code and VASP agreed within 0.05 eV on a centre and 1 point on a share nine times in ten, but another choice of orbitals often changes a share by 10 to 60% of itself, and typically moves a centre by 0.1 eV, or by 0.3 for an early metal's d and 0.7 for a metal's p."}, "notes": ["Our DFT code projects the states on free atoms' orbitals, made orthogonal by Löwdin's method, and our own script averages over energy, so counts and shares are approximate.", "A shell's centre is the mean energy of the middle 80% of its filled states, over all its element's atoms, and its marks are the means around their 10% and 90% points. Its count includes its share of the bonds, so a formally empty shell has one too.", "Energies are from the Fermi level, and states are counted down to −12 eV, or −17 for In 5s, In 5p and S 3p. A shell may have gaps between its marks, so its centre is a mean and needn't be a level. Weight in a distant band can pull a mark far out, and the centre too.", "Densities of states are of both spins, and are converged to about 5%, except beside narrow peaks and in dips. Those at the Fermi level are averaged over about 0.1 eV, so beside a steep edge they take in its tail.", "The rest of the states lies in shells that aren't named, such as most elements' outer s, or in no orbital, as between the atoms. Most metals' empty p shells aren't projected on, so their neighbours' counts and shares take in part of that weight.", "These states are calculated without spin–orbit coupling, which would split In 5p."], "values": {"filled_shells": {"Cu 3d": {"electrons_per_atom": 9.6, "centre_eV": -2.19, "lower_mark_eV": -4.0, "upper_mark_eV": -0.8}, "In 5s": {"electrons_per_atom": 1.0, "centre_eV": -6.86, "lower_mark_eV": -13.7, "upper_mark_eV": -2.7}, "In 5p": {"electrons_per_atom": 1.5, "centre_eV": null, "lower_mark_eV": null, "upper_mark_eV": -1.5}, "S 3p": {"electrons_per_atom": 4.8, "centre_eV": -3.64, "lower_mark_eV": -5.7, "upper_mark_eV": -0.7}}, "states_at_the_fermi_level_per_eV_per_atom": 0.45, "mean_states_per_eV_per_atom_in_ranges_from_the_fermi_level": {"−1.5 to 0 eV": 0.94, "−0.3 to 0 eV": 0.59, "0 to 0.3 eV": 0.4, "0 to 1.5 eV": 0.11}, "shares_at_the_fermi_level_percent": {"S 3p": 50, "Cu 3d": 44, "In 5p": 1, "the rest": 4}, "states_at_the_fermi_level_per_eV_per_atom_of_its_element": {"Cu 3d": 0.6, "In 5s": 0.011, "In 5p": 0.039, "S 3p": 0.45}}, "structure": {"cell": {"a": 7.653, "b": 22.876, "c": 10.855}, "sites": [["Cu", "8a", 0, 0, 0], ["Cu", "8a", 0, 0, 0.496], ["Cu", "16b", 0.0043, 0.1642, 0.4921], ["In", "16b", 0.0094, 0.3282, 0.4941], ["S", "16b", 0, 0.2413, 0.3603], ["S", "16b", 0.0121, 0.0799, 0.8706], ["S", "16b", 0.0207, 0.4181, 0.8775]], "relaxed_in": "r²SCAN", "starting_structure": "a calculated one from the Alexandria database"}, "ground_state": {"method": "r²SCAN", "program": "our DFT code", "energy_above_hull_meV_per_atom": 0, "magnetic_order": "none"}, "notes_on_the_results": {"notes": ["Part of In 5p lies far down, among the s bands, which pull its lower mark down to −13.6 eV, and can pull its centre too, which comes out at −6.41 eV, so neither is given as a value.", "Within 1.5 eV of the Fermi level the density of states, per eV and atom and averaged over about 0.1 eV, is highest (1.30) at −1.30 eV. It stays above half of that from −2.43 to −0.23 eV, which reaches beyond those 1.5 eV. Unaveraged, it is under 0.002, as in a gap or a very light band, from about +0.57 to +1.52 eV."]}, "run_times": {"this_property": ["Our DFT code, r²SCAN single point with density of states (24 atoms, 6×6×6 k-mesh, 11×11×11 k-mesh for the density of states): 4.3 min on 16 vCPUs (AMD EPYC)."]}}